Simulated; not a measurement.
{"series": "Ions by the loss of Br from MBr(NH2), in the gas", "what_changes": "the central atom, M", "about": "These values are gathered from the members' own records, and the series may have further members that aren't given here. A pair of members is compared in the methods that have both. The methods disagree on it if two put it in opposite orders, each by more than any stated margin, and it's otherwise too close to tell if one is within that margin. Signs are counted likewise. A percentage is null where the mean size is within the margin. Agreement between methods doesn't show that they're right.", "quantities": [{"quantity": "the threshold at 0 K of dissociative attachment, with the electron on what is lost, in eV", "methods_and_checks": ["A threshold is the least energy that an electron has to bring for the parts at rest, with no barrier or resonance calculated, and a negative one means that the step gives out energy. Single points in PySCF, in a triple-zeta basis with diffuse functions (quadruple zeta for CCSD(T)), on ωB97X-D3(BJ) structures, with a shared spin–orbit shift and, unless the value is vertical, zero-point energy. A member may never have been made. Each ion has the lowest form that any start reached. Other isomers weren't searched for, and may lie lower. Thresholds of attachment aren't checked against measurements."], "members": [{"member": "e⁻ + MgBr(NH2) → Mg(NH2) + Br⁻", "ωB97M-V": 1.02, "PBE0-D3(BJ)": 0.87, "r²SCAN-D4": 0.88, "B2GP-PLYP-D3(BJ)": 0.96, "CCSD(T)": 0.97}, {"member": "e⁻ + NiBr(NH2) → Ni(NH2) + Br⁻", "note": "In the reference determinant of CCSD(T), Ni(NH2) is a mixture of spins (⟨S²⟩ is 1.24, against 0.75 for a pure doublet), which makes CCSD(T) and B2GP-PLYP-D3(BJ) less sure. In B2GP-PLYP-D3(BJ), Ni(NH2) slid away from the electronic state that it started in.", "ωB97M-V": 0.32, "PBE0-D3(BJ)": 0.47, "r²SCAN-D4": 0.57, "B2GP-PLYP-D3(BJ)": 0.86, "CCSD(T)": 0.36}, {"member": "e⁻ + SeBr(NH2) → Se(NH2) + Br⁻", "ωB97M-V": -1.24, "PBE0-D3(BJ)": -1.11, "r²SCAN-D4": -1.15, "B2GP-PLYP-D3(BJ)": -1.19, "CCSD(T)": -1.19}, {"member": "e⁻ + TeBr(NH2) → Te(NH2) + Br⁻", "ωB97M-V": -1.05, "PBE0-D3(BJ)": -0.93, "r²SCAN-D4": -0.99, "B2GP-PLYP-D3(BJ)": -0.99, "CCSD(T)": -1.01}], "agreement": {"margin": 0.05, "all methods": {"on_each_member's_sign": {"agree": 4, "disagree": 0}, "on_each_pair's_order": {"agree": 6, "disagree": 0}}, "PBE0-D3(BJ) against ωB97M-V": {"on_each_member's_sign": {"agree": 4, "disagree": 0}, "on_each_pair's_order": {"agree": 6, "disagree": 0}, "mean_difference": 0.0625, "mean_absolute_difference_as_percent_of_the_mean_size": 15.2, "mean_absolute_difference_in_changes_between_members_as_percent_of_their_mean_size": 11.2}, "r²SCAN-D4 against ωB97M-V": {"on_each_member's_sign": {"agree": 4, "disagree": 0}, "on_each_pair's_order": {"agree": 6, "disagree": 0}, "mean_difference": 0.065, "mean_absolute_difference_as_percent_of_the_mean_size": 14.9, "mean_absolute_difference_in_changes_between_members_as_percent_of_their_mean_size": 14.7}, "B2GP-PLYP-D3(BJ) against ωB97M-V": {"on_each_member's_sign": {"agree": 4, "disagree": 0}, "on_each_pair's_order": {"agree": 6, "disagree": 0}, "mean_difference": 0.148, "mean_absolute_difference_as_percent_of_the_mean_size": 19.6, "mean_absolute_difference_in_changes_between_members_as_percent_of_their_mean_size": 22.2}, "CCSD(T) against ωB97M-V": {"on_each_member's_sign": {"agree": 4, "disagree": 0}, "on_each_pair's_order": {"agree": 6, "disagree": 0}, "mean_difference": 0.02, "mean_absolute_difference_as_percent_of_the_mean_size": 5.0, "mean_absolute_difference_in_changes_between_members_as_percent_of_their_mean_size": 3.7}}}, {"quantity": "the threshold at 0 K of dissociative ionisation, in eV", "methods_and_checks": ["A threshold is the least energy that an electron has to bring for the parts at rest, with no barrier or resonance calculated, and a negative one means that the step gives out energy. Single points in PySCF, in a triple-zeta basis with diffuse functions (quadruple zeta for CCSD(T)), on ωB97X-D3(BJ) structures, with a shared spin–orbit shift and, unless the value is vertical, zero-point energy. A member may never have been made. Each ion has the lowest form that any start reached. Other isomers weren't searched for, and may lie lower. The check that follows covers only the members that are marked as within it. On 16 measured thresholds of dissociative ionisation (of halomethanes, three hydrides and three carbonyls), ωB97M-V is off by a mean of 0.25 eV (2.1%), which passes the limit of 3% that was set beforehand, as do its trends."], "members": [{"member": "e⁻ + MgBr(NH2) → Mg(NH2)⁺ + Br + 2 e⁻", "ωB97M-V": 11.24, "PBE0-D3(BJ)": 11.34, "r²SCAN-D4": 11.39, "B2GP-PLYP-D3(BJ)": 11.31, "CCSD(T)": 11.31}, {"member": "e⁻ + NiBr(NH2) → Ni(NH2)⁺ + Br + 2 e⁻", "ωB97M-V": 11.13, "PBE0-D3(BJ)": 11.23, "r²SCAN-D4": 11.48, "B2GP-PLYP-D3(BJ)": 10.75, "CCSD(T)": 11.25}, {"member": "e⁻ + SeBr(NH2) → Se(NH2)⁺ + Br + 2 e⁻", "note": "In ωB97M-V, Se(NH2)⁺ is a mixture of spins (⟨S²⟩ is 0.27, against 0.00 for a pure singlet), and no energy is corrected for that.", "ωB97M-V": 10.53, "PBE0-D3(BJ)": 10.75, "r²SCAN-D4": 10.78, "B2GP-PLYP-D3(BJ)": 10.6, "CCSD(T)": 10.55}, {"member": "e⁻ + TeBr(NH2) → Te(NH2)⁺ + Br + 2 e⁻", "note": "The methods disagree on the spin of Te(NH2)⁺: the singlet is lower in ωB97M-V, by up to 0.02 eV. The relaxed Te(NH2)⁺ is taken as the triplet in every method.", "ωB97M-V": 10.34, "PBE0-D3(BJ)": 10.45, "r²SCAN-D4": 10.41, "B2GP-PLYP-D3(BJ)": 10.33, "CCSD(T)": 10.39}], "agreement": {"margin": 0.05, "all methods": {"on_each_member's_sign": {"agree": 4, "disagree": 0}, "on_each_pair's_order": {"agree": 5, "disagree": 1}}, "PBE0-D3(BJ) against ωB97M-V": {"on_each_member's_sign": {"agree": 4, "disagree": 0}, "on_each_pair's_order": {"agree": 6, "disagree": 0}, "mean_difference": 0.132, "mean_absolute_difference_as_percent_of_the_mean_size": 1.2, "mean_absolute_difference_in_changes_between_members_as_percent_of_their_mean_size": 11.2}, "r²SCAN-D4 against ωB97M-V": {"on_each_member's_sign": {"agree": 4, "disagree": 0}, "on_each_pair's_order": {"agree": 5, "disagree": 1}, "mean_difference": 0.205, "mean_absolute_difference_as_percent_of_the_mean_size": 1.9, "mean_absolute_difference_in_changes_between_members_as_percent_of_their_mean_size": 28.5}, "B2GP-PLYP-D3(BJ) against ωB97M-V": {"on_each_member's_sign": {"agree": 4, "disagree": 0}, "on_each_pair's_order": {"agree": 6, "disagree": 0}, "mean_difference": -0.0625, "mean_absolute_difference_as_percent_of_the_mean_size": 1.2, "mean_absolute_difference_in_changes_between_members_as_percent_of_their_mean_size": 43.3}, "CCSD(T) against ωB97M-V": {"on_each_member's_sign": {"agree": 4, "disagree": 0}, "on_each_pair's_order": {"agree": 6, "disagree": 0}, "mean_difference": 0.065, "mean_absolute_difference_as_percent_of_the_mean_size": 0.6, "mean_absolute_difference_in_changes_between_members_as_percent_of_their_mean_size": 9.7}}}, {"quantity": "the threshold at 0 K of dissociative attachment, with the electron on what remains, in eV", "methods_and_checks": ["A threshold is the least energy that an electron has to bring for the parts at rest, with no barrier or resonance calculated, and a negative one means that the step gives out energy. Single points in PySCF, in a triple-zeta basis with diffuse functions (quadruple zeta for CCSD(T)), on ωB97X-D3(BJ) structures, with a shared spin–orbit shift and, unless the value is vertical, zero-point energy. A member may never have been made. Each ion has the lowest form that any start reached. Other isomers weren't searched for, and may lie lower. Thresholds of attachment aren't checked against measurements."], "members": [{"member": "e⁻ + MgBr(NH2) → Mg(NH2)⁻ + Br", "ωB97M-V": 3.17, "PBE0-D3(BJ)": 3.14, "r²SCAN-D4": 3.29, "B2GP-PLYP-D3(BJ)": 3.23, "CCSD(T)": 3.14}, {"member": "e⁻ + NiBr(NH2) → Ni(NH2)⁻ + Br", "note": "The methods disagree on the spin of Ni(NH2)⁻: the singlet is lower in B2GP-PLYP-D3(BJ), by up to 0.45 eV. The relaxed Ni(NH2)⁻ is taken as the triplet in every method. In CCSD(T), Ni(NH2)⁻ slid away from the electronic state that it started in.", "ωB97M-V": 2.87, "PBE0-D3(BJ)": 2.95, "r²SCAN-D4": 3.06, "B2GP-PLYP-D3(BJ)": 3.05, "CCSD(T)": 2.93}, {"member": "e⁻ + SeBr(NH2) → Se(NH2)⁻ + Br", "ωB97M-V": 0.68, "PBE0-D3(BJ)": 0.9, "r²SCAN-D4": 0.9, "B2GP-PLYP-D3(BJ)": 0.74, "CCSD(T)": 0.66}, {"member": "e⁻ + TeBr(NH2) → Te(NH2)⁻ + Br", "ωB97M-V": 0.64, "PBE0-D3(BJ)": 0.83, "r²SCAN-D4": 0.83, "B2GP-PLYP-D3(BJ)": 0.74, "CCSD(T)": 0.64}], "agreement": {"margin": 0.05, "all methods": {"on_each_member's_sign": {"agree": 4, "disagree": 0}, "on_each_pair's_order": {"agree": 5, "disagree": 0, "too_close_to_tell": 1}}, "PBE0-D3(BJ) against ωB97M-V": {"on_each_member's_sign": {"agree": 4, "disagree": 0}, "on_each_pair's_order": {"agree": 5, "disagree": 0, "too_close_to_tell": 1}, "mean_difference": 0.115, "mean_absolute_difference_as_percent_of_the_mean_size": 7.1, "mean_absolute_difference_in_changes_between_members_as_percent_of_their_mean_size": 8.8}, "r²SCAN-D4 against ωB97M-V": {"on_each_member's_sign": {"agree": 4, "disagree": 0}, "on_each_pair's_order": {"agree": 5, "disagree": 0, "too_close_to_tell": 1}, "mean_difference": 0.18, "mean_absolute_difference_as_percent_of_the_mean_size": 9.8, "mean_absolute_difference_in_changes_between_members_as_percent_of_their_mean_size": 3.1}, "B2GP-PLYP-D3(BJ) against ωB97M-V": {"on_each_member's_sign": {"agree": 4, "disagree": 0}, "on_each_pair's_order": {"agree": 5, "disagree": 0, "too_close_to_tell": 1}, "mean_difference": 0.1, "mean_absolute_difference_as_percent_of_the_mean_size": 5.4, "mean_absolute_difference_in_changes_between_members_as_percent_of_their_mean_size": 4.1}, "CCSD(T) against ωB97M-V": {"on_each_member's_sign": {"agree": 4, "disagree": 0}, "on_each_pair's_order": {"agree": 5, "disagree": 0, "too_close_to_tell": 1}, "mean_difference": 0.0025, "mean_absolute_difference_as_percent_of_the_mean_size": 1.5, "mean_absolute_difference_in_changes_between_members_as_percent_of_their_mean_size": 3.0}}}]}